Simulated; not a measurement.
{"formula": "BaSrNi4V4O16", "space_group": "I-4c2", "property": "refractive index and optical absorption", "method": {"name": "r²SCAN+U by independent particles, moved to HSE06's gap, without excitons, local fields, phonons or spin–orbit coupling", "program": "dft", "known_error": "We have no test on magnets, and in our tests on 54 other crystals with direct gaps over 1.2 eV, it missed the refractive index measured below the gap by 3% on average."}, "notes": ["In a magnet one shift for all transitions is crude, and those within an ion's own shell, which colour many such crystals, are missing.", "The onsets share the error of HSE06's gap. In our tests on 44 magnetic insulators of 3d metals, HSE06 missed the measured gap, mostly an edge of absorption, by 0.7 eV on average, and was usually too wide.", "The remaining notes are on the crystal's structure and ground state.", "In our tests on oxides of divalent Mn or Ni, the gap in r²SCAN with a U was mostly too narrow, by up to 1.8 eV.", "r²SCAN+U can choose the wrong magnetic order, or give one to a crystal that really has none."], "values": {"refractive_index_at_long_wavelengths": 2.12, "electronic_permittivity": 4.5, "refractive_index_at_589_nm": 2.19, "refractive_index_at_589_nm_by_polarisation": {"across c": 2.2, "along c": 2.16}, "birefringence_at_long_wavelengths": 0.035, "birefringence_at_589_nm": 0.038, "abbe_number": 23, "onset_of_direct_absorption_at_1_per_μm_eV": 4.39, "onset_above_band_gap_eV": 0.06, "onset_of_direct_absorption_at_10_per_μm_eV": 4.5, "direct_absorption_at_589_nm_per_μm": 0, "efficiency_of_an_ideal_solar_cell_0.5_μm_thick_by_direct_absorption_percent": 0.0}, "structure": {"cell": {"a": 12.274, "c": 8.327}, "sites": [["Ba", "4b", 0, 0, 0], ["Sr", "4c", 0, 0.5, 0.25], ["Ni", "8e", 0.169, 0.169, 0.25], ["Ni", "8h", 0.168, 0.668, 0], ["V", "16i", 0.0798, 0.2524, 0.8744], ["O", "16i", 0.0023, 0.342, 0.472], ["O", "16i", 0.0029, 0.1645, 0.2748], ["O", "16i", 0.1592, 0.327, 0.7415], ["O", "16i", 0.1591, 0.1766, 0.0068]], "relaxed_in": "r²SCAN+U (U = 2.4 eV on Ni and 1 eV on V)", "starting_structure": "a calculated one from the Materials Project"}, "ground_state": {"method": "r²SCAN+U", "program": "dft", "energy_above_hull_meV_per_atom": 0, "magnetic_order": "antiferromagnetic"}, "notes_on_the_results": {"notes": ["Every transition is moved up by 1.08 eV, which makes the least direct gap 4.34 eV, as in HSE06. That is also its band gap, to within 0.02 eV.", "The transition across r²SCAN+U's least direct gap, at Γ, is forbidden or nearly so: its Kane energy 2|p|²/m is under 0.01 eV. The first transition at that point whose mean Kane energy is 1 eV or more lies 0.87 eV higher.", "The polarisations' onsets lie close together: their spread, from where one reaches 1 per μm to where all do, is 0.01 eV.", "Up to 11 eV, the mean ε₂, smoothed by 0.1 eV, has peaks of 5.4 at 5.6 eV, 5.5 at 6.9 eV and 5.6 at 8.5 eV."]}, "run_times": {"this_property": ["HSE06 single point with band energies (52 atoms, 2×2×2 k-mesh, bands at 1 k-point, spin-polarised): 46 s on 32 vCPUs (AMD EPYC).", "r²SCAN+U single point with independent-particle optics (52 atoms, 81 k-points, 481 bands, k·p interpolation between the k-points, spin-polarised): 6.2 min on 16 vCPUs (AMD EPYC).", "r²SCAN+U single point with independent-particle optics (52 atoms, 81 k-points, 1 k-point for the optics, 177 empty bands, spin-polarised): 6.5 min on 16 vCPUs (AMD EPYC).", "Together these used 3.8 vCPU-hours."]}}